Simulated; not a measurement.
{"formula": "TaRhCu", "space_group": "Ama2", "property": "orbital make-up of the electronic states", "method": {"name": "r²SCAN, with Löwdin's projections of the states", "program": "our DFT code", "known_error": "In our tests on 61 crystals, our DFT code and VASP agreed within 0.05 eV on a centre and 1 point on a share nine times in ten, but another choice of orbitals often changes a share by 10 to 60% of itself, and typically moves a centre by 0.1 eV, or by 0.3 for an early metal's d and 0.7 for a metal's p."}, "notes": ["Our DFT code projects the states on free atoms' orbitals, made orthogonal by Löwdin's method, and our own script averages over energy, so counts and shares are approximate.", "A shell's centre is the mean energy of the middle 80% of its filled states, over all its element's atoms, and its marks are the means around their 10% and 90% points. Its count includes its share of the bonds, so a formally empty shell has one too.", "Energies are from the Fermi level, and states are counted down to −12 eV, or −17 for Ta 5d. A shell may have gaps between its marks, so its centre is a mean and needn't be a level. Weight in a distant band can pull a mark far out, and the centre too.", "Densities of states are of both spins, and are converged to about 5%, except beside narrow peaks and in dips. Those at the Fermi level are averaged over about 0.1 eV, so beside a steep edge they take in its tail.", "The rest of the states lies in shells that aren't named, such as most elements' outer s, or in no orbital, as between the atoms. Most metals' empty p shells aren't projected on, so their neighbours' counts and shares take in part of that weight.", "These states are calculated without spin–orbit coupling, which would split Ta 5d."], "values": {"filled_shells": {"Ta 5d": {"electrons_per_atom": 3.9, "centre_eV": -3.15, "lower_mark_eV": -5.5, "upper_mark_eV": -0.7}, "Rh 4d": {"electrons_per_atom": 8.3, "centre_eV": -3.26, "lower_mark_eV": -5.2, "upper_mark_eV": -1.3}, "Cu 3d": {"electrons_per_atom": 9.6, "centre_eV": -3.59, "lower_mark_eV": -4.9, "upper_mark_eV": -2.2}}, "states_at_the_fermi_level_per_eV_per_atom": 0.41, "mean_states_per_eV_per_atom_in_ranges_from_the_fermi_level": {"−1.5 to 0 eV": 0.56, "−0.3 to 0 eV": 0.39, "0 to 0.3 eV": 0.81, "0 to 1.5 eV": 0.6}, "shares_at_the_fermi_level_percent": {"Ta 5d": 52, "Rh 4d": 25, "Cu 3d": 6, "the rest": 18}, "states_at_the_fermi_level_per_eV_per_atom_of_its_element": {"Ta 5d": 0.64, "Rh 4d": 0.31, "Cu 3d": 0.071}}, "structure": {"cell": {"a": 4.612, "b": 4.657, "c": 8.113}, "sites": [["Ta", "4b", 0.25, 0.2246, 0], ["Rh", "4b", 0.25, 0.2134, 0.3396], ["Cu", "4b", 0.25, 0.2195, 0.6712]], "relaxed_in": "r²SCAN", "starting_structure": "a calculated one from the Alexandria database"}, "ground_state": {"method": "r²SCAN", "program": "our DFT code", "energy_above_hull_meV_per_atom": 38, "magnetic_order": "none"}, "notes_on_the_results": {"notes": ["Within 1.5 eV of the Fermi level the density of states, per eV and atom and averaged over about 0.1 eV, is highest (0.93) at +0.20 eV. It stays above half of that from +0.03 to +0.38 eV. Within 1.5 eV of the Fermi level it is lowest (0.23) at +0.50 eV."]}, "run_times": {"this_property": ["Our DFT code, r²SCAN single point with density of states (6 atoms, 648 k-points, 3,584-point k-mesh for the density of states): 39 s on 16 vCPUs (Intel Xeon)."]}}